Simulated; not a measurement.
{"formula": "Sc2ZrMoO8", "space_group": "Cmmm", "property": "surface energy and band edges", "of": {"face": "(1 0 0)", "termination": "O, with O at 0.60 Å beneath it as cut"}, "method": {"name": "r²SCAN on a slab, with HSE06 for the band edges that are marked so", "program": "dft", "known_error": "In our tests on ten faces, ionisation energies were on average 0.4 eV off in HSE06 and 0.8 in r²SCAN, and up to 1.1 and 1.7 too low (MgO), and seven faces' affinities 0.3 and 0.4 eV off on average, and up to 0.9 and 1.2; the surface energy is untested."}, "notes": ["The band edges are the crystal's own, and leave out the face's states in the gap.", "The cut isn't flat, but goes round some atoms.", "The cut breaks 9.3 Sc–O (2.14 Å) and 4.6 Zr–O (2.03 Å) bonds per nm², for the two new faces together.", "The slab is bare and stoichiometric. A learned potential (PET-OMat) chose its cut and starting positions, from which r²SCAN relaxed it, with its middle held. A reconstruction may have been missed.", "The remaining notes are on the crystal's structure and ground state.", "The gap in r²SCAN is typically 20 to 30% too narrow, by our tests."], "structure": {"cell": {"a": 6.69, "b": 6.839, "c": 6.299}, "sites": [["Sc", "4k", 0, 0, 0.2482], ["Zr", "2b", 0.5, 0, 0], ["Mo", "2c", 0.5, 0, 0.5], ["O", "4g", 0.196, 0, 0], ["O", "4h", 0.2151, 0, 0.5], ["O", "8n", 0, 0.3121, 0.2718]], "relaxed_in": "r²SCAN", "starting_structure": "a calculated one from the Alexandria database", "slab": {"atoms": 72, "thickness_A": 20.1, "surface_cell": {"a": 6.3, "b": 6.84, "gamma": 90.0}}}, "values": {"surface_energy_J_per_m2": 1.46, "ionisation_energy_eV": 7.44, "electron_affinity_eV": 5.51, "ionisation_energy_hse06_eV": 8.17, "electron_affinity_hse06_eV": 5.25, "gap_at_face_eV": 1.74, "filled_surface_states_above_valence_top_eV": 0.18, "tensile_surface_stress_averaged_over_directions_N_per_m": 0.5, "outer_atoms_move_out_from_slab_middle_A": {"O": 0.01}}, "ground_state": {"method": "r²SCAN", "program": "dft", "energy_above_hull_meV_per_atom": 76, "magnetic_order": "none"}, "run_times": {"this_property": ["The learned potential PET-OMat, first guess at the structure, which DFT may not use (12 atoms): 13 s on 4 vCPUs (AMD EPYC).", "The learned potential PET-OMat, screening and relaxations of candidate slabs, 3 runs (at most 128 atoms): from 2.3 min (1 face) to 8.6 min (13 faces) on 16 vCPUs (AMD EPYC), summing to 14 min.", "r²SCAN relaxation in a fixed cell, 6 runs (cell with vacuum): from 10 s (36 atoms, 9 k-points, 7 steps) to 48 s (48 atoms, 9 k-points, 10 steps) on 16 vCPUs, summing to 3.3 min.", "r²SCAN single point, 6 runs: from 6 s (12 atoms, 96 k-points) to 28 s (36 atoms, 12 k-points, cell with vacuum) on 4 vCPUs (AMD EPYC), summing to 92 s.", "r²SCAN single point, 6 runs (cell with vacuum): from 10 s (48 atoms, 12 k-points) to 64 s (72 atoms, 10 k-points) on 16 vCPUs, summing to 2.2 min.", "r²SCAN single point with band energies, 3 runs (cell with vacuum): from 34 s (72 atoms, 12 k-points, bands at 16 k-points) to 43 s (60 atoms, 12 k-points, bands at 16 k-points) on 16 vCPUs, summing to 1.9 min.", "r²SCAN single point with band energies, 2 runs (12 atoms, bands at 1 k-point): 10 s (54 k-points) and 11 s (64 k-points) on 4 vCPUs (Intel Xeon).", "HSE06 single point with band energies (12 atoms, 64 k-points, bands at 2 k-points): 18 s on 16 vCPUs (AMD EPYC).", "HSE06 single point, 3 runs (cell with vacuum): from 15 s (36 atoms, 4 k-points) to 68 s (48 atoms, 6 k-points) on 16 vCPUs (AMD EPYC), summing to 1.9 min.", "Together these used 6.6 vCPU-hours.", "These runs were for 3 cuts of its faces together."]}}